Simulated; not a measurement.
{"material": "amorphous Ge₁₂As₇S₈₁", "nominal_atomic_percent": {"As": 7.0, "Ge": 12.0, "S": 81.0}, "how_its_cells_were_made": "A learned potential (a NEP) cooled 6 melts of about 100 atoms (starting temperature 1200 K) at 0.7 K/ps, under 0.3 GPa, and another, PET-MAD, annealed them. VASP, in r²SCAN+rVV10 without spin, then relaxed each glass's atoms and volume at 0 K. The melts were cooled under a load, which was chosen to bring six trial glasses near their measured densities. So fast a quench leaves more disorder than a real glass has, and the composition may really crystallise or unmix.", "cell": "Number 4 of 6. One cell's values scatter about the glass's.", "atoms_in_the_cell": {"As": 8, "Ge": 12, "S": 83}, "structure": {"method": "A learned potential's quench, last relaxed in r²SCAN+rVV10 by our DFT code.", "cubic_cell_side_angstrom": 14.131, "positions_angstrom": {"As": [[6.19, 8.57, 6.92], [7.63, 8.56, 13.63], [9.48, 10.38, 1.45], [8.07, 8.73, 9.52], [5.64, 2.15, 6.39], [3.54, 4.09, 5.05], [2.76, 5.55, 13.05], [10.04, 11.16, 7.78]], "Ge": [[13.18, 11.54, 7.97], [0.91, 10.0, 13.44], [8.34, 3.29, 7.9], [14.01, 0.49, 9.24], [1.37, 11.85, 10.4], [3.02, 0.69, 10.4], [4.77, 3.03, 12.01], [12.99, 4.0, 1.75], [12.29, 10.34, 0.25], [8.74, 13.29, 2.93], [7.66, 0.36, 13.92], [5.71, 12.75, 4.71]], "S": [[13.93, 13.31, 11.05], [6.09, 10.63, 4.13], [9.7, 0.28, 11.4], [8.5, 3.86, 5.64], [0.16, 13.45, 7.39], [5.49, 7.21, 5.26], [6.7, 13.8, 12.02], [7.5, 14.12, 4.56], [2.78, 4.16, 1.9], [11.06, 13.51, 5.72], [0.07, 11.23, 0.97], [0.55, 6.92, 10.81], [11.86, 6.02, 11.85], [11.15, 6.14, 3.41], [2.28, 11.21, 5.85], [7.28, 10.2, 5.77], [5.13, 2.71, 4.23], [1.54, 5.59, 2.73], [10.31, 0.78, 2.52], [6.48, 10.37, 12.82], [3.3, 11.75, 2.71], [13.77, 3.39, 12.59], [12.0, 13.8, 2.57], [0.6, 10.29, 9.05], [9.71, 1.08, 13.31], [10.59, 11.73, 14.1], [12.07, 3.07, 8.0], [11.26, 8.94, 1.62], [12.19, 10.52, 6.35], [4.89, 1.87, 10.09], [9.77, 11.41, 3.48], [6.73, 3.31, 13.14], [13.1, 9.44, 12.51], [3.3, 7.74, 12.82], [0.05, 5.87, 1.33], [12.64, 6.89, 10.2], [1.65, 11.37, 3.96], [1.86, 2.52, 5.47], [4.09, 13.53, 3.34], [1.02, 1.95, 3.71], [2.18, 8.43, 0.29], [4.12, 9.2, 7.63], [9.2, 1.09, 7.62], [0.91, 6.03, 6.17], [12.66, 13.93, 4.58], [7.4, 6.79, 4.52], [5.87, 8.51, 1.14], [4.08, 5.02, 11.27], [5.13, 10.21, 0.26], [7.87, 0.83, 10.73], [12.07, 3.96, 11.59], [6.68, 6.72, 12.68], [8.52, 5.91, 5.96], [9.26, 9.1, 11.52], [2.93, 0.3, 12.6], [8.28, 5.97, 11.64], [10.35, 1.37, 5.98], [11.48, 11.92, 9.35], [8.06, 6.4, 9.64], [7.45, 12.75, 1.17], [4.14, 0.45, 6.82], [6.56, 2.11, 0.66], [2.41, 10.98, 12.15], [11.84, 6.89, 6.42], [1.68, 7.05, 9.15], [2.75, 9.15, 6.14], [4.29, 3.78, 7.17], [13.89, 7.64, 6.27], [11.75, 5.28, 5.3], [1.47, 2.01, 9.48], [9.83, 8.88, 8.14], [13.31, 2.93, 3.68], [1.37, 5.28, 8.11], [3.15, 12.82, 9.45], [8.23, 11.61, 9.51], [3.14, 2.21, 13.32], [13.22, 2.41, 0.18], [10.83, 4.57, 2.16], [5.42, 12.97, 6.93], [9.08, 11.24, 11.3], [10.54, 4.17, 8.67], [11.99, 1.48, 9.33], [4.15, 5.14, 0.72]]}}, "density": {"method": "The volume that VASP's r²SCAN+rVV10 gave after the learned potential's quench.", "known_error": "It was about 4% under the measured density in 32 chalcogenide glasses and films.", "g_per_cm3": 2.43}, "thermal_conductivity": {"method": "Calculated by the harmonic theory of Allen and Feldman, in r²SCAN+rVV10 without spin, by our plane-wave PAW DFT code. That relaxed the cell's atoms again at its volume, to 0.003 eV/Å, and found its force constants by perturbation theory, at 300 eV and Γ. They were interpolated to 4×4×4 wavevectors. The long-ranged forces of the Born charges are left out in this cell, where the filled and empty levels at that k-point, which may be a defect's, lie within 0.5 eV, and the levels there are smeared by 0.05 eV. A mode's diffusivity sums its couplings to the others by the heat flux, and we gave that sum's delta function a Gaussian's standard deviation of 0.58 meV, which is four spacings of the lower half of the modes. The modes have Bose–Einstein statistics, and the structure is frozen at every temperature. Anharmonicity, the long free paths of sound waves, any electrons' heat and a film's interfaces are left out.", "known_error": "It usually reads low, and it failed its check on changes. For about 35 chalcogenide glasses and films at room temperature, it gave a median of about 0.75 of the measured value, and 0.6 to 1.15 for eight in ten. Most bulk selenides read about 0.7, as did Ge₂Sb₂Te₅, the best-measured film, while one laboratory's films and two Te-rich glasses mostly read high. It followed the changes among bulk Ge–Ga–Se glasses, but among like tellurides it did worse than assuming none. Other temperatures are unchecked, and many such glasses soften or crystallise below 600 K.", "at_300_k_w_per_m_k": 0.165, "along_x_y_and_z_at_300_k_w_per_m_k": [0.17, 0.178, 0.146], "by_temperature_w_per_m_k": {"100 K": 0.143, "150 K": 0.155, "200 K": 0.16, "250 K": 0.163, "300 K": 0.165, "400 K": 0.167, "500 K": 0.168, "600 K": 0.168}}, "run_times": ["r²SCAN+rVV10 relaxation, perturbation theory and Allen–Feldman sums in our DFT code (103 atoms): 500 s on 16 vCPUs (AMD EPYC)."]}